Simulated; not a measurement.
{"formula": "CaNi2As2", "space_group": "P-3m1", "property": "optical response and colour of a metal", "method": {"name": "r²SCAN", "program": "dft", "known_error": "In our tests on 21 metals, its reflectance near 633 nm missed the measured one by 4 percentage points in the median, but by 19 to 28 in copper, TiN and AuAl₂, and in an earlier test by 38 in VN."}, "notes": ["The spectrum is that of independent particles, without local fields or spin–orbit coupling. The free electrons' damping isn't calculated, but taken as 0.1 eV. The transitions between bands are smeared by 0.1 eV, and their lifetimes, which would smooth peaks and dips, are left out.", "A reflectance is a flat surface's at normal incidence, and the colour is that of its mirror reflection in daylight. They and ε are means over polarisations. The film is free-standing and has that mean ε, and the sunlight is AM1.5G. The sphere is far smaller than the wavelength, and a value for a range is a mean over photon energy. The dip is the lowest clear local minimum from 390 to 750 nm, and its place is only rough.", "The lowest plasmon is taken as the first energy at which ε₁ rises through zero with an ε₂ under 2, or under 5 if that zero is sharp. The strongest peak of energy loss can lie far higher. Over 8 eV ε₁ often grazes zero, so the plasmon can be many eV wide, and another zero could have counted. Its energy hasn't been tested against measurement."], "caution": "The crystal's structure or ground state is in some doubt; see the notes after the results.", "values": {"unscreened_plasma_energy_of_free_electrons_eV": 4.78, "least_unscreened_plasma_energy_over_polarisations_eV": 3.45, "polarisation_of_plasmon_and_onset": "across c", "lowest_plasmon_eV": 16.4, "interband_onset_eV": null, "reflectance_percent": {"450 nm": 35, "550 nm": 57, "633 nm": 57, "650 nm": 57}, "permittivity_at_633_nm": {"ε1": -7.0, "ε2": 11}, "dip_in_reflectance": {"wavelength_nm": 400, "reflectance_percent": 22}, "interband_ε2": {"0.5 eV": 30, "0.75 eV": 32, "1 eV": 12, "1.25 eV": 13, "1.5 eV": 22, "2 eV": 9.9, "3 eV": 3.4, "5 eV": 5.9}, "plasmonic_quality_−ε1/ε2_at_633_nm": 0.65, "colour_CIELAB": {"L*": 79, "a*": -4, "b*": 22, "C*": 22}, "sunlight_absorbed_by_an_opaque_piece_percent": 44, "daylight_through_a_10_nm_film_percent": 50, "width_of_hyperbolic_range_eV": 0.0, "absorption_of_a_small_sphere_in_water_um2_per_um3": {"400 to 700 nm": 33, "700 to 1350 nm": 8.0}, "mean_interband_ε2_from_800_to_2500_nm": 22}, "measured": ["Measured on Ca(NiAs)2 (I4/mmm): plasma energy 4.34 eV (single crystal, in the basal plane, 300 K, ab-plane reflectance)."], "structure": {"cell": {"a": 3.926, "c": 6.693}, "sites": [["Ca", "1a", 0, 0, 0], ["Ni", "2d", "1/3", "2/3", 0.3728], ["As", "2d", "1/3", "2/3", 0.7139]], "relaxed_in": "r²SCAN", "starting_structure": "a calculated one from the Alexandria database"}, "ground_state": {"method": "r²SCAN", "program": "dft", "energy_above_hull_meV_per_atom": 53, "magnetic_order": "none"}, "notes_on_the_results": {"notes": ["The free electrons' plasma energy is 4.78 eV (5.3 across c and 3.5 along c). The plasmon is given for light polarised across c, where the crystal conducts best. That polarisation's ε₁ first rises through zero at 2.96 eV, but with an ε₂ of 3.4 that is too damped to count as a plasmon. With such a loss a zero counts only if its width is under a fifth of its energy, and this one's width is 0.75 eV. The lowest zero that is sharp, or has little loss, is the plasmon at 16.40 eV.", "Up to 8 eV, the mean ε₂ of the transitions between bands has local peaks of 40 at 0.6 eV, 23 at 1.5 eV and 7.7 at 3.9 eV. For light polarised across c, the ε₂ of the transitions between bands is already over 1 at 0.3 eV, the lowest energy that is looked at, so no onset is given. A clear window, in which it stays under 1 just above the plasmon, is looked for only where the plasmon lies under 5 eV.", "At 633 nm, by axis, ε is −11 + 12i across c and 1.5 + 7.8i along c. Depending on the polarisation, it reflects 69% across c and 35% along c, a contrast of 34 points.", "Between 0.5 and 5 eV, a small sphere of it in water absorbs with its most prominent peak at 2.72 eV, where its cross-section for each volume is 53 μm² per μm³ and ε is −2.4 + 3.7i for the polarisation that absorbs most. The sphere's plasmon needs ε₁ near −3.5 and a small ε₂.", "From 1.81 eV to 2.96 eV, ε₁ is negative for one polarisation and positive for another, and that is the widest of several such stretches. But to count as hyperbolic it has to be larger in size than ε₂ in both, and no such range is 0.05 eV wide. Within that stretch it comes nearest at 2.62 eV, where ε is −3.2 + 4.2i across c and 2.8 + 3.7i along c.", "The remaining notes are on the crystal's structure and ground state.", "The crystal lies 53 meV per atom above another structure of this formula, one from the Materials Project in space group I4/mmm."]}, "run_times": {"this_property": ["r²SCAN single point with independent-particle optics (5 atoms, 847 k-points, 82 bands, k·p interpolation between the k-points): 2.1 min on 4 vCPUs (Intel Xeon)."]}}